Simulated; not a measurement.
{"title": "Ta dissolved in MoSi₂", "series": ["Guests in MoSi₂, between the sites", "Guests in MoSi₂, on the Mo site", "Guests in MoSi₂, on the Si site", "Ta in silicides, between the sites", "Ta in silicides, on a metal's site", "Ta in silicides, on a non-metal's site"], "method": "Plane-wave PAW DFT in our DFT code, in a neutral periodic cell of the ideal crystal, of fixed size, at 0 K, with no zero-point energy or spin–orbit coupling. The learned potential PET-OMat-S 1.0 proposed starting structures, and gives none of the values. r²SCAN relaxed them with quicker settings: a 2×2×2 k-mesh, a smearing of 0.2 eV, coarser grids, larger cores for a host's late metals, and plane waves that fade out around 390 eV. r²SCAN's energies are single points at those structures, on a 5×5×5 mesh (interpolated from a coarser one) with that cutoff at 450 eV and a search for lower electronic and magnetic states, and are extrapolated from a smearing of 0.1 eV to none. PBEsol, RPBE and optB86b-vdW gave single points on the coarse mesh, with spin only where r²SCAN has moments and with those structures stretched to each one's own lattice, and take r²SCAN's correction for the mesh. Tantalum has 13 valence electrons.", "definitions": "A solution energy is that of putting one guest atom in the crystal, and is positive where that costs energy. The guest comes from body-centred cubic Ta. A removed host atom goes to a reservoir at either of two limits. Each is where the host meets that pure element (body-centred cubic Mo; diamond-cubic Si) or, if that comes first, where the other element's vacancies cost nothing. Each method has its own limits, which are named as in r²SCAN. These are outer bounds, which ignore antisites, the host's other compounds and any that the guest would form. A relaxation volume is by how much the defect would swell the crystal at a fixed shape (which the bulk modulus also assumes), from the cell's pressure. The strain energy is roughly what that swelling would take off the solution energy, and hasn't been taken off. A route's highest saddle includes the making of any vacancy, and so is its activation energy in equilibrium, along its easiest direction. Routes and sites that aren't listed aren't compared, and may be lower.", "known_errors": "These solution energies haven't been checked against measurements. Interstitials' barriers in compounds haven't been checked against measurements. In compounds, activation energies were on average 51% off the measured ones, and 9 of 10 were too high. That misses our mark for the values. In tests, a final mesh 1.6 times as dense moved 9 solution energies by 0.03 eV on average (0.9% of their size, and 0.06 eV at most). Cells of twice the size moved 15 solution energies by 0.05 eV on average (1.4% of their size, and 0.19 eV at most). VASP in our DFT code's place moved 9 solution energies by 0.01 eV on average (0.3% of their size, and 0.03 eV at most).", "doubts": ["Some of these results are doubtful; see the notes after them."], "host": {"name": "MoSi₂", "structure": "tetragonal MoSi₂ type", "space_group": "I4/mmm (139)", "r²SCAN lattice constants, Å": [3.202, 3.202, 7.819], "r²SCAN bulk modulus, GPa": 219, "supercell": "192 sites, at least 15.01 Å from their images", "formation energy, eV per atom": {"r²SCAN": -0.47, "PBEsol": -0.6, "RPBE": -0.46, "optB86b-vdW": -0.46}, "r²SCAN mean Bader charges, e": {"Mo": 0.15, "Si": -0.08}, "r²SCAN chemical potentials, in eV from the pure elements'": {"Mo-rich": {"Mo": 0.0, "Si": -0.71}, "Si-rich": {"Mo": -1.41, "Si": 0.0}}}, "sites": {"on the Mo site": {"solution energy, eV": {"against pure Mo": {"r²SCAN": 0.4, "PBEsol": 0.38, "RPBE": 0.38, "optB86b-vdW": 0.35}, "Mo-rich": {"r²SCAN": 0.4, "PBEsol": 0.38, "RPBE": 0.38, "optB86b-vdW": 0.35}, "Si-rich": {"r²SCAN": -1.01, "PBEsol": -1.42, "RPBE": -1.0, "optB86b-vdW": -1.03}}, "agreement": "r²SCAN, PBEsol, RPBE and optB86b-vdW put its value against pure Mo from 0.35 to 0.40 eV, a spread of 13% of r²SCAN's value.", "in r²SCAN": {"guest's nearest atoms' distances, Å": {"Si": [2.62, 2.62, 2.62, 2.62, 2.62, 2.62, 2.62, 2.62, 2.62, 2.62], "Mo": [3.22, 3.22, 3.22, 3.22]}, "guest's Bader charge, e": 0.79, "guest's Bader volume, Å³": 13.3, "guest's moment, μB": 0.0, "relaxation volume, Å³": 3.1, "those distances in the perfect crystal, Å": {"Si": [2.6, 2.6, 2.6, 2.6, 2.6, 2.6, 2.6, 2.6, 2.62, 2.62], "Mo": [3.2, 3.2, 3.2, 3.2]}, "guest's distance from the site, Å": 0.0, "largest move of a host atom, Å": 0.02, "strain energy of the fixed cell, eV": 0.0, "atoms around the guest (x y z from it, Å)": "Si -1.61 1.61 1.29; Si -1.61 1.61 -1.29; Si 1.61 -1.61 1.29; Si -1.61 -1.61 1.29; Si 1.61 1.61 1.29; Si -1.61 -1.61 -1.29; Si 1.61 -1.61 -1.29; Si 1.61 1.61 -1.29; Si 0.00 0.00 2.62; Si 0.00 0.00 -2.62; Mo 0.00 -3.22 0.00; Mo -3.22 0.00 0.00; Mo 0.00 3.22 0.00; Mo 3.22 0.00 0.00"}}, "on the Si site": {"solution energy, eV": {"against pure Si": {"r²SCAN": 2.32, "PBEsol": 2.56, "RPBE": 2.24, "optB86b-vdW": 2.24}, "Mo-rich": {"r²SCAN": 1.62, "PBEsol": 1.66, "RPBE": 1.55, "optB86b-vdW": 1.55}, "Si-rich": {"r²SCAN": 2.32, "PBEsol": 2.56, "RPBE": 2.24, "optB86b-vdW": 2.24}}, "agreement": "r²SCAN, PBEsol, RPBE and optB86b-vdW put its value against pure Si from 2.24 to 2.56 eV, a spread of 14% of r²SCAN's value.", "in r²SCAN": {"guest's nearest atoms' distances, Å": {"Mo": [2.64, 2.66, 2.66, 2.67, 2.67], "Si": [2.65, 2.69, 2.69, 2.69, 2.69, 3.19, 3.19, 3.19, 3.19]}, "guest's Bader charge, e": 1.04, "guest's Bader volume, Å³": 13.1, "guest's moment, μB": 0.0, "relaxation volume, Å³": 8.8, "those distances in the perfect crystal, Å": {"Si": [2.58, 2.63, 2.63, 2.63, 2.63, 3.2, 3.2, 3.2, 3.2], "Mo": [2.6, 2.6, 2.6, 2.6, 2.62]}, "guest's distance from the site, Å": 0.03, "largest move of a host atom, Å": 0.08, "strain energy of the fixed cell, eV": 0.02, "atoms around the guest (x y z from it, Å)": "Mo 0.00 0.00 2.64; Si 0.00 0.00 -2.65; Mo -1.62 -1.62 -1.35; Mo 1.62 -1.62 -1.35; Mo -1.62 1.63 -1.35; Mo 1.62 1.63 -1.35; Si -1.65 -1.64 1.35; Si 1.65 -1.64 1.35; Si -1.64 1.65 1.35; Si 1.64 1.65 1.35; Si 0.00 -3.19 -0.02; Si -3.19 0.00 -0.02; Si 3.19 0.00 -0.02; Si 0.00 3.19 -0.02"}}, "added, as an interstitial": {"solution energy, eV": {"r²SCAN": 7.45, "PBEsol": 7.44, "RPBE": 7.0, "optB86b-vdW": 7.01}, "agreement": "r²SCAN, PBEsol, RPBE and optB86b-vdW put it from 7.00 to 7.45 eV, a spread of 6% of r²SCAN's value.", "in r²SCAN": {"form": "The guest is on a site of Mo, 0.05 Å from its centre. Empty or shared site: Si (2.6 Å from the guest). An atom of Si (2.5 Å from the guest) lies off the sites, 2.18 Å from an atom of Si. An atom of Mo (3.3 Å from the guest) lies off the sites, 2.36 Å from an atom of Si.", "guest's nearest atoms' distances, Å": {"Si": [2.5, 2.63, 2.64, 2.65, 2.65, 2.66, 2.66, 2.66, 2.68, 2.78], "Mo": [3.22]}, "guest's moment, μB": 0.0, "relaxation volume, Å³": 30.3, "atoms around the guest (x y z from it, Å)": "Si 1.62 0.21 -1.89; Si -1.67 1.62 -1.21; Si 1.62 1.63 1.31; Si -1.64 -1.67 -1.22; Si -1.60 -1.63 1.34; Si 1.62 -1.62 1.35; Si -1.62 1.60 1.37; Si 0.00 0.00 2.66; Si -0.43 -0.02 -2.64; Si 1.60 -1.94 -1.20; Mo -3.22 -0.03 0.05; Mo 1.61 2.50 -1.32; Mo -0.01 -3.25 0.06; Mo 3.26 -0.01 0.01; Mo -0.19 3.29 0.18", "strain energy of the fixed cell, eV": 0.25}}}, "compared": {"Mo-rich": {"lowest of these sites": {"r²SCAN": "Mo site", "PBEsol": "Mo site", "RPBE": "Mo site", "optB86b-vdW": "Mo site"}, "each route's highest saddle over the guest on its lowest site, eV": {"as an interstitial": {"r²SCAN": 8.64, "PBEsol": 8.57, "RPBE": 8.21, "optB86b-vdW": 8.21}, "by Mo vacancies": {"r²SCAN": 10.36, "PBEsol": 10.05, "RPBE": 9.43, "optB86b-vdW": 9.59}}, "lowest of these routes": {"r²SCAN": "as an interstitial", "PBEsol": "as an interstitial", "RPBE": "as an interstitial", "optB86b-vdW": "as an interstitial"}}, "Si-rich": {"lowest of these sites": {"r²SCAN": "Mo site", "PBEsol": "Mo site", "RPBE": "Mo site", "optB86b-vdW": "Mo site"}, "each route's highest saddle over the guest on its lowest site, eV": {"as an interstitial": {"r²SCAN": 10.05, "PBEsol": 10.37, "RPBE": 9.59, "optB86b-vdW": 9.59}, "by Mo vacancies": {"r²SCAN": 8.95, "PBEsol": 8.25, "RPBE": 8.05, "optB86b-vdW": 8.21}}, "lowest of these routes": {"r²SCAN": "by Mo vacancies", "PBEsol": "by Mo vacancies", "RPBE": "by Mo vacancies", "optB86b-vdW": "by Mo vacancies"}}}, "notes_on_the_results": {"doubts": ["The route as an interstitial has doubts, which its own record lists.", "The route by Mo vacancies has doubts, which its own record lists."]}, "run_times": ["r²SCAN relaxation of the perfect supercell, in our DFT code (192 atoms): 129 s on 16 vCPUs (AMD EPYC).", "r²SCAN single points at the full cutoff, on the fine mesh with a search for lower electronic states, and on the coarse mesh, in our DFT code, 10 runs (192 to 193 atoms): 709 to 2,503 s each on 32 vCPUs (AMD EPYC, Intel Xeon).", "single points in PBEsol, RPBE, optB86b-vdW, in our DFT code, 4 runs (192 to 193 atoms): 216 to 4,039 s each on 8 vCPUs (AMD EPYC, Intel Xeon).", "relaxations of a reference crystal or molecule in each functional, in our DFT code, 8 runs (1 to 8 atoms): 5 to 59 s each on 8 vCPUs (AMD EPYC).", "a search for single sites' forms with the learned potential PET-OMat-S 1.0, which only proposes structures, 2 runs (192 atoms): 101 to 113 s each on 4 vCPUs (AMD EPYC).", "r²SCAN relaxations of one site, in our DFT code, 2 runs (192 atoms): 519 to 599 s each on 8 vCPUs (AMD EPYC).", "a search for forms and paths with the learned potential PET-OMat-S 1.0, which only proposes structures (193 atoms): 1,587 s on 8 vCPUs (AMD EPYC).", "a stretch of the search for the lowest path, which is many r²SCAN relaxations and elastic bands, in our DFT code, 6 runs (193 atoms): 1,850 to 4,576 s each on 16 vCPUs (AMD EPYC)."]}